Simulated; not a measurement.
{"step": "Mo(NH3)Br4* → Mo(NH3)Br3* + Br*", "face": "β-Mo₂N(001)", "about": "Part of a network of reactions for the thermal atomic layer deposition of Mo2N on itself. The slab was cut from the crystal at rev-vdW-DF2's lattice (a = 4.244, c = 7.987 Å), and is 10.3 Å thick, with its lowest 67% of atoms held and Mo and N outermost. In rev-vdW-DF2 it had the lowest surface energy of 12 endings with the film's own formula, of 8 low-index faces that aren't polar, each in its smallest cell. In rev-vdW-DF2's tests of this slab with Cl, CO and an adatom, a finer k-mesh than the energies' moved an energy of adsorption by up to 0.03 eV (1.3%), a wider cell (where the site was the same) by 0.01 eV (0.4%), and more held layers by 0.01 eV (0.6%), where the percentages are of those energies' mean size. In rev-vdW-DF2 3.5% of the bulk crystal's phonon modes are imaginary, down to 125i cm⁻¹, so it may distort, though this slab didn't. By that functional's static energies this ending would take up more N wherever the film is stable, so a lone fragment here binds to a face that would probably be partly covered. Vibrations are taken on a rigid slab, so by the reduced mass the stretch of a bond to one of its N, other than H's, can be a quarter or more too low. The film is taken to be this form of the crystal, though it may grow in another, or be amorphous.", "method": "Plane-wave PAW DFT in our DFT code. rev-vdW-DF2 made the structures and vibrations, from starts that learned potentials proposed, and r²SCAN+rVV10, optB88-vdW and RPBE are single points on those structures. optB88-vdW is close kin to rev-vdW-DF2, so their agreement shows little, and RPBE has no dispersion, so it binds large fragments too weakly. A star marks what is adsorbed. Each fragment is alone in its cell on a clean face, where a film that grows is crowded and rough. Energies are electronic, with no zero-point energy unless they say so. The slab is Mo72N36, with its lowest 72 atoms held, in a cell of 1.08 nm² by 27.5 Å, with a dipole correction. Its k-mesh is 2×2 shifted for structures and 3×3 shifted for energies, which are extrapolated from a Gaussian smearing of 0.2 eV. Each energy had a search for lower electronic states. rev-vdW-DF2's also tested for a magnet, and the other methods have spin only where it found one. Wavenumbers are with the slab held still, so by the reduced mass the stretch of a bond to one of its atoms is too low, by up to about half where that atom is much the lighter. Reactants and products are each at their lowest found, and apart, from runs that aren't among those timed here. Atoms count as bonded within 1.22 times the sum of their covalent radii plus 0.1 Å, and hollows of different stacking aren't told apart.", "search": "The learned potential PET-MAD began 18 scans and 40 guesses with the bonds half made, and refined the lowest, which it also tried at 24 other places. Another learned potential climbed from 32 copies of the lowest tops. DFT tried 3 of the lowest paths, and a lower one may exist. Moves between sites and conformers are taken to be faster than the step. One calculator jumped between all these structures, which is the likely cause of any warning on its trajectory's energy.", "known_errors": ["Against 15 barriers of small molecules on Ru, Rh, Ir and NiAl, derived from measurements (three are those of functionals that match molecular beams, one of them RPBE), the mean absolute error was 0.41 eV (46% of the mean size) in rev-vdW-DF2, 0.50 (55%) in r²SCAN+rVV10, 0.35 (39%) in optB88-vdW and 0.16 (18%) in RPBE. On average rev-vdW-DF2 put the 7 from the gas 0.56 eV (77%) too low, the 5 splittings on the surface 0.29 eV (31%) too low and the 3 recombinations 0.28 eV (22%) too high. In rev-vdW-DF2, 29 differences between them of over 0.2 eV (0.87 on average) were 58% off, and 86% had the right sign. So rev-vdW-DF2 missed our pass mark (0.2 eV and 25%, with differences under 50% off and 85% right in sign). RPBE met it. Trends between faces are barely tested. No measured case had a halogen, a precursor or a large ligand, or was on Mo or a silicide.", "In all 26 whole reactions that were checked against tabulated enthalpies (of metal halides, carbonyls and RuO₄), all four methods put the way from the gaseous precursor to the film too far uphill, by a mean 1.6 to 1.9 eV a molecule (47% to 57% of the mean size). Their spread doesn't show this error, and how it's shared among the steps is unknown.", "A random 162 steps were searched again on PET-MAD alone, about three times as hard and from another seed. In rev-vdW-DF2 its top was over 0.1 eV lower (about 14% of a typical barrier) in 24, and that much higher in 11. Only 10 of the lower ones were converged saddles that lead to the products, and those were at most 0.5 eV lower.", "As a test of the program alone, VASP made r²SCAN+rVV10 single points on the same structures for 1099 steps of smaller fragments without spin. Its barriers differed from our DFT code's by a mean 0.004 eV (0.6% of their mean size), and by at most 0.03."], "outcome": "The top is a saddle that was converged on DFT's forces, with a negative curvature along its mode. DFT relaxations from its two sides gave the structures before and after it. Those could stop at 0.05 eV/Å, so either may be a shelf and no true minimum.", "top_above_the_reactants_eV": {"rev-vdW-DF2": 0.17, "r²SCAN+rVV10": 0.34, "optB88-vdW": 0.13, "RPBE": 0.24, "range": "0.21 eV, 95% of their mean size (0.21 eV without RPBE)"}, "reaction_energy_eV": {"rev-vdW-DF2": -0.02, "r²SCAN+rVV10": -0.07, "optB88-vdW": -0.15, "RPBE": -0.03, "range": "0.13 eV, of values near zero (0.13 eV without RPBE)", "signs": "too near zero to tell"}, "rates": {"about": "By transition-state theory, at kT/h over the highest in free energy of the top and the two sides, with no tunnelling, diffusion or count of equivalent paths. Where two fragments meet, a constant is per site, and is to be multiplied by both coverages. The adsorbate's atoms vibrate harmonically on a rigid slab, with imaginary modes and those under 50 cm⁻¹ raised to that, which understates the entropy of what is loosely bound.", "°C": [200, 300, 400], "forward": {"rev-vdW-DF2_zero_point_change_to_the_top_eV": -0.02, "rev-vdW-DF2_prefactor_over_the_top_at_300_°C_per_s": "3.6e+12", "log10_rate_constant_per_s": {"rev-vdW-DF2": [10.9, 11.2, 11.4], "r²SCAN+rVV10": [9.1, 9.7, 10.1], "optB88-vdW": [11.3, 11.5, 11.7], "RPBE": [10.2, 10.6, 10.9], "range": [2.2, 1.8, 1.6], "range_without_RPBE": [2.2, 1.8, 1.6]}}, "backward": {"rev-vdW-DF2_zero_point_change_to_the_top_eV": 0.01, "rev-vdW-DF2_prefactor_over_the_top_at_300_°C_per_s": "1.1e+12", "log10_rate_constant_per_s": {"rev-vdW-DF2": [10.0, 10.4, 10.6], "r²SCAN+rVV10": [7.5, 8.3, 8.9], "optB88-vdW": [8.9, 9.4, 9.8], "RPBE": [9.1, 9.6, 10.0], "range": [2.5, 2.1, 1.7], "range_without_RPBE": [2.5, 2.1, 1.7]}}}, "in_rev-vdW-DF2": {"apart": {"Mo(NH3)Br4*": "Mo to 4 Mo; Br to 1 Mo (×4)", "Mo(NH3)Br3*": "Mo to 1 Mo; Br to 1 Mo (×3)", "Br*": "Br to 4 Mo"}, "along_the_path": {"before": {"eV_against_the_top_on_the_structures_mesh": -0.17, "parting_Mo1–Br3_Å": 2.61, "bonded": "Mo to 4 Mo; Br to 1 Mo (×4)"}, "top": {"eV_against_the_top_on_the_structures_mesh": 0.0, "parting_Mo1–Br3_Å": 2.99, "bonded": "Mo to 4 Mo; Br to 1 Mo (×3); Br to 2 Mo"}, "after": {"eV_against_the_top_on_the_structures_mesh": -0.74, "parting_Mo1–Br3_Å": 4.15, "bonded": "Mo to 4 Mo; Br to 1 Mo (×2); Br to 2 Mo (×2)"}}, "at_the_top": {"bonds_to_the_slab_Å": {"Mo1–Mo(s)": [2.53, 2.87, 2.96, 3.22], "Br2–Mo(s)": [2.6], "Br3–Mo(s)": [2.68, 2.89], "Br4–Mo(s)": [2.61], "Br5–Mo(s)": [2.63]}, "own_bonds_Å": {"Mo1–Br2": 2.63, "Mo1–Br3": 2.99, "Mo1–Br4": 2.64, "Mo1–Br5": 2.72, "Mo1–N6": 2.29, "N6–H7": 1.02, "N6–H8": 1.02, "N6–H9": 1.02}, "bader_charge_e": -1.14, "bader_charges_e": {"Mo1": 0.85, "Br2": -0.51, "Br3": -0.55, "Br4": -0.52, "Br5": -0.53, "N6": -1.04, "H7": 0.39, "H8": 0.38, "H9": 0.38}, "work_function_eV": {"clean": 4.15, "with_it": 3.49}, "d_band_centre_of_the_bonded_atoms_when_clean_eV": -0.31, "largest_move_of_a_slab_atom_Å": 0.28, "wavenumbers_cm-1": "60i 47 49 54 73 90 96 105 118 132 139 142 146 149 155 170 199 217 351 595 616 1167 1583 1595 3338 3444 3457", "structure_Å": "Mo1 0.00 0.00 1.78; Br2 -1.94 1.71 2.28; Br3 1.79 2.38 2.04; Br4 1.75 -1.90 2.34; Br5 -1.81 -1.93 2.40; N6 0.25 0.28 4.03; H7 0.00 1.23 4.33; H8 1.21 0.09 4.33; H9 -0.36 -0.38 4.52; Mo(s) 1.18 1.05 -0.20; Mo(s) -1.72 -1.84 -0.22; Mo(s) -1.77 1.03 -0.23; Mo(s) 1.20 -1.83 -0.22; Mo(s) 1.32 4.08 -0.25"}}, "notes": ["Past the top further bonds part, to give Mo(NH3)Br2* + 2 Br*, so the path doesn't end at the equation's products, and any backward rate follows only from detailed balance."], "doubts": ["Some of these results are doubtful; see the notes after them."], "notes_on_the_results": {"doubts": ["Mo(NH3)Br4* has a moment in r²SCAN+rVV10 that differs from rev-vdW-DF2's by over 2 μB, so that energy may include the slab's own magnetism.", "Mo(NH3)Br3* has a moment in r²SCAN+rVV10 that differs from rev-vdW-DF2's by over 2 μB, so that energy may include the slab's own magnetism."]}, "run_times": ["a search for a fragment's poses with the learned potential PET-MAD (117 atoms): 973 s on 16 vCPUs (AMD EPYC).", "a search for a step's saddles with the learned potential PET-MAD (117 atoms): 1,595 s on 16 vCPUs (AMD EPYC).", "rev-vdW-DF2 search for a saddle and its ends in our DFT code, with the learned potential PET-MAD choosing the steps, 2 runs (117 atoms): 877 to 4,339 s each on 16 vCPUs (AMD EPYC, Intel Xeon).", "rev-vdW-DF2 relaxation of a slab in our DFT code (108 atoms): 56 s on 16 vCPUs (AMD EPYC).", "rev-vdW-DF2 single point on a slab in our DFT code, with a search for lower electronic states, 2 runs (108 atoms): 31 to 1,487 s each on 16 vCPUs (AMD EPYC, Intel Xeon).", "r²SCAN+rVV10 single point on a slab in our DFT code, with a search for lower electronic states, 2 runs (108 to 117 atoms): 227 to 392 s each on 16 vCPUs (AMD EPYC).", "optB88-vdW single point on a slab in our DFT code, with a search for lower electronic states, 2 runs (108 to 117 atoms): 95 to 191 s each on 16 vCPUs (Intel Xeon).", "RPBE single point on a slab in our DFT code, with a search for lower electronic states, 2 runs (108 to 117 atoms): 122 to 139 s each on 16 vCPUs (Intel Xeon).", "searches for saddles and their ends with a learned potential, and not DFT (117 atoms): 28 s on one shared H100.", "rev-vdW-DF2 single point on a slab in our DFT code, with a search for lower electronic states (117 atoms): 710 s on 32 vCPUs (Intel Xeon).", "rev-vdW-DF2 force constants of an adsorbate by finite differences in our DFT code, 2 runs (117 atoms): 1,393 to 1,539 s each on 16 vCPUs (AMD EPYC, Intel Xeon)."]}